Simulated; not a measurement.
{"formula": "YSc5N6", "space_group": "C2/m", "property": "dielectric response", "method": {"name": "r²SCAN perturbation theory, at 0 K", "program": "dft", "known_error": "In our tests against measurements, in r²SCAN, electronic permittivities over 5, in transition metals' compounds, were typically 16% too high (12 crystals), and static ones over 40 were from 6 to 130% too high, the largest worst (8, mostly measured at room temperature)."}, "notes": ["In our tests on crystals that have gaps under 1.5 eV and no Pb or Bi, the electronic permittivity was up to 40% off.", "The indices and the reflectance, at normal incidence, hold well below the gap and above the vibrations, and the polarisability is by Clausius and Mossotti's relation. A single permittivity is a mean over directions, and the single index and the reflectance follow from the mean electronic permittivity. The principal indices are listed lowest first, and the birefringence is their spread.", "Tensors have x along a and y in the plane of a and b, and a Born tensor is that of the atom at its site's listed position, with a row for each direction of the field. An element's sites are numbered in the structure's order.", "The listed frequencies are harmonic, at Γ and transverse, with each degenerate set given once. Stability away from Γ wasn't calculated."], "caution": "Some of these results are doubtful; see the notes after them.", "values": {"static_permittivity": 63.5, "electronic_permittivity": 10.2, "ionic_permittivity": 53.3, "refractive_index": 3.19, "principal_refractive_indices": [3.181, 3.191, 3.196], "birefringence": 0.015, "reflectance_below_the_gap": 0.273, "electronic_polarisability_Å3_per_formula_unit": 25.8, "static_permittivity_tensor": [[62.4, 0, 3.1], [0, 62.4, 0], [3.1, 0, 65.7]], "electronic_permittivity_tensor": [[10.1, 0, 0], [0, 10.2, 0], [0, 0, 10.2]], "born_charges_e": [{"site": "Y", "mean": 4.51, "tensor": [[4.54, 0, 0.02], [0, 4.54, 0], [-0.03, 0, 4.43]]}, {"site": "Sc1", "mean": 4.12, "tensor": [[3.98, 0, -0.13], [0, 4.35, 0], [-0.11, 0, 4.02]]}, {"site": "Sc2", "mean": 4.13, "tensor": [[4.03, 0, 0.01], [0, 4.04, 0], [0.03, 0, 4.33]]}, {"site": "Sc3", "mean": 4.12, "tensor": [[4.27, 0, 0.07], [0, 4.07, 0], [0.07, 0, 4.04]]}, {"site": "N1", "mean": -4.24, "tensor": [[-4.2, 0, -0.09], [0, -4.26, 0], [-0.09, 0, -4.27]]}, {"site": "N2", "mean": -4.16, "tensor": [[-4.18, 0.02, 0.03], [0.05, -4.15, 0.05], [0.03, 0.05, -4.16]]}], "infrared_active_frequencies_cm-1": [186, 190, 203, 226, 234, 237, 249, 267, 295, 335, 343, 411, 429, 440, 483, 497, 544, 569], "permittivity_that_each_adds": [0.02, 0.03, 1.43, 7.13, 14.4, 13.5, 10.4, 2.88, 0.94, 0.7, 0.73, 0.19, 0.15, 0.11, 0.34, 0.21, 0.0, 0.1], "other_optical_frequencies_cm-1": [204, 240, 263, 276, 349, 359, 398, 406, 447, 461, 475, 501, 551, 569, 643], "highest_polar_longitudinal_frequency_cm-1": 647}, "structure": {"cell": {"a": 5.6, "b": 9.701, "c": 5.595, "beta": 109.46}, "sites": [["Y", "2a", 0, 0, 0], ["Sc", "2d", 0, 0.5, 0.5], ["Sc", "4g", 0, 0.3337, 0], ["Sc", "4h", 0, 0.1689, 0.5], ["N", "4i", 0.2582, 0, 0.7446], ["N", "8j", 0.2434, 0.3284, 0.7453]], "relaxed_in": "r²SCAN", "starting_structure": "a calculated one from the Alexandria database"}, "ground_state": {"method": "r²SCAN", "program": "dft", "energy_above_hull_meV_per_atom": 39, "magnetic_order": "none"}, "notes_on_the_results": {"notes": ["The k-mesh may be coarse for the vibrations. It wasn't refined further, since a small error in their forces would change the static permittivity by under 4%.", "The least direct gap is only 1.16 eV in r²SCAN, whose gaps are usually too narrow, so the electronic permittivity and the figures that follow from it may be too large. In our tests r²SCAN's ε∞ was 7% above measurement in GaAs, but 29% in Cu₂O, whose band edge has d states.", "Of the 53.3 that the ions add to the mean permittivity, 14.4 comes from the vibration at 234 cm⁻¹ (kinetic energy 68% N, 19% Sc and 12% Y), 13.5 from that at 237 cm⁻¹ (58% N and 42% Sc) and 10.4 from that at 249 cm⁻¹ (47% N and 45% Sc). The lowest vibration that adds 0.1 or more is at 203 cm⁻¹ (54% Sc and 41% Y), and adds 1.43. The polar vibrations' mean frequency, weighted by what each adds and taken over inverse squares, is 241 cm⁻¹.", "The lowest optical vibration's kinetic energy is 63% Sc and 36% Y, and the highest one's 100% N.", "The structure's symmetry forbids piezoelectricity.", "The remaining notes are on the crystal's structure and ground state.", "In r²SCAN, a gap as narrow as this crystal's is often half the real one, or less."]}, "run_times": {"this_property": ["r²SCAN DFPT Γ-point phonons, permittivity and Born charges with their ground state (12 atoms, 180 k-points, 8×8×8 k-mesh for the density and further k-points of its own for the field's response): 1.9 min on 16 vCPUs (AMD EPYC)."]}}